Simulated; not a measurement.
{"formula": "Rb2FeO4", "space_group": "Pnma", "property": "altermagnetism and spin splitting", "method": {"name": "r²SCAN+U (U = 2.5 eV on Fe)", "program": "dft", "known_error": "Its classing of a given order agreed with a second analysis for all 137 antiferromagnets in our tests, so it is as sure as the calculated order and structure."}, "notes": ["These values belong to the calculated collinear order, which may well not be the real one, and another order would have others.", "The remaining notes are on the crystal's structure and ground state.", "In our tests on oxides, the gap in r²SCAN with a U missed measured ones by 0.5 eV on average, and was about as often too wide as too narrow.", "r²SCAN+U can choose the wrong magnetic order, or give one to a crystal that really has none."], "caution": "The crystal's structure or ground state is in some doubt; see the notes after the results.", "values": {"is_altermagnet": false, "largest_spin_moment_within_a_sphere_μB": 1.43, "best_other_order_less_best_altermagnet_meV_per_magnetic_atom": -0.7}, "structure": {"cell": {"a": 8.006, "b": 6.001, "c": 10.625}, "sites": [["Rb", "4c", 0.0171, 0.25, 0.1943], ["Rb", "4c", 0.3354, 0.25, 0.908], ["Fe", "4c", 0.2649, 0.25, 0.579], ["O", "4c", 0.2035, 0.25, 0.4313], ["O", "4c", 0.4689, 0.25, 0.5886], ["O", "8d", 0.1894, 0.0268, 0.6479]], "relaxed_in": "r²SCAN+U (U = 2.5 eV on Fe)", "starting_structure": "a calculated one from the Materials Project"}, "ground_state": {"method": "r²SCAN+U", "program": "dft", "energy_above_hull_meV_per_atom": 60, "magnetic_order": "antiferromagnetic", "kind_of_order_is_decided_in_this_method": false}, "notes_on_the_results": {"notes": ["In the calculated order, spins are opposed in all of the Fe–Fe pairs at 5.10 Å and in all at 5.41 Å. The real crystal's pattern can be another.", "It isn't an altermagnet, since an inversion takes one spin's atoms to the other's, which makes the two spins' bands the same at every k-point. Of the orders that were searched, the best altermagnet lies 0.7 meV per Fe higher. That compares the best order of each sort on the structure and k-points of the search's rougher runs, and so leaves out what each gains by relaxing.", "The remaining notes are on the crystal's structure and ground state.", "The magnetic order is undecided, since the lowest states are too close to rank with confidence.", "The gap depends on the order: in r²SCAN+U and on the same k-points, another state, with a net moment of 2.0 μB per formula unit, has a gap that is 0.14 eV narrower."]}}